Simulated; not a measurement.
{"formula": "EuNi5In", "space_group": "R-3m", "property": "electric field gradients and quadrupole couplings", "method": {"name": "r²SCAN", "program": "our DFT code", "known_error": "In our tests on 74 crystals, none a known magnet or with a U, 83 quadrupole couplings lay typically 10% from the measured ones, but small ones can be far off, and in four salts with nearly degenerate d orbitals Fe's Mössbauer splittings were mostly 1.6 to 3 times too large."}, "notes": ["The gradients are for atoms at rest. Vzz is the tensor's principal value of largest size. A coupling is the size of eQVzz/h, for the isotope's tabulated quadrupole moment Q (Stone, IAEA, INDC(NDS)-0833, 2021). A site's number counts its element's sites in the structure's order.", "Spin–orbit coupling is left out, which can move the gradients at and beside Eu and In. In our tests it moved some heavy elements' by next to nothing, and Bi's in Bi₂Se₃ by over half.", "We haven't compared a gradient at Eu with measurement, so the known error doesn't cover it.", "The gradients are those of the magnetic state, whose order, uneven filling of the orbitals or slight distortion can give a site a gradient or an asymmetry that the structure's symmetry forbids. Where it makes a site's atoms differ, the largest is given. An NQR line leaves out the hyperfine field of that order, which would split it.", "The remaining notes are on the crystal's structure and ground state.", "r²SCAN puts Eu's filled 4f levels too high, which narrows the gap of a compound of divalent Eu or closes it, and its volume can be 5% too small. It also binds trivalent Eu too weakly, by about 0.6 eV for each Eu atom beyond its usual error, in our test against measurement.", "r²SCAN can give a metal moments that are too large, or that the real one lacks, and can choose the wrong order."], "caution": "Some of these results are doubtful; see the notes after them.", "structure": {"cell": {"a": 4.88, "c": 29.474}, "sites": [["Eu", "3a", 0, 0, 0], ["Eu", "3b", 0, 0, 0.5], ["Ni", "6c", 0, 0, 0.1662], ["Ni", "6c", 0, 0, 0.3001], ["Ni", "18h", 0.1659, 0.8341, 0.9007], ["In", "6c", 0, 0, 0.3896]], "relaxed_in": "r²SCAN", "starting_structure": "a measured one from the Crystallography Open Database"}, "values": {"sites": {"Eu1": {"Vzz_1e21_V_per_m2": -0.18, "asymmetry": 0.0, "isotope": "151Eu", "quadrupole_coupling_size_MHz": 3.94, "highest_NQR_line_MHz": 1.18}, "Eu2": {"Vzz_1e21_V_per_m2": 0.88, "asymmetry": 0.0, "isotope": "151Eu", "quadrupole_coupling_size_MHz": 19.3, "highest_NQR_line_MHz": 5.78}, "Ni1": {"Vzz_1e21_V_per_m2": -0.68, "asymmetry": 0.0, "isotope": "61Ni", "quadrupole_coupling_size_MHz": 2.68, "highest_NQR_line_MHz": 1.34}, "Ni2": {"Vzz_1e21_V_per_m2": -0.89, "asymmetry": 0.0, "isotope": "61Ni", "quadrupole_coupling_size_MHz": 3.48, "highest_NQR_line_MHz": 1.74}, "Ni3": {"Vzz_1e21_V_per_m2": -1.55, "asymmetry": 0.01, "isotope": "61Ni", "quadrupole_coupling_size_MHz": 6.09, "highest_NQR_line_MHz": 3.04}, "In": {"Vzz_1e21_V_per_m2": -2.2, "asymmetry": 0.0, "Vzz_axis": "along c (towards a neighbouring Ni)", "isotope": "115In", "quadrupole_coupling_size_MHz": 41.1, "highest_NQR_line_MHz": 6.85}}}, "ground_state": {"method": "r²SCAN", "program": "our DFT code", "energy_above_hull_meV_per_atom": 8, "magnetic_order": "ferrimagnetic"}, "notes_on_the_results": {"notes": ["By Löwdin's projections, In's p orbital along the axis of Vzz holds 0.81 electrons, and the two across it 0.80 each on average. These counts move charge from anions to cations, so they compare only between sites with like neighbours, and to about 0.03 electron. In our tests an imbalance of under 0.2 electron followed the gradient poorly.", "The gradient at Ni1, Ni2 and Ni3 is less sure than the known error says. In our repeats of gradients over 0.3 × 10²¹ V/m² that passed our other checks, our DFT code's and VASP's sizes differed by over a quarter at 17 of 48 sites of Ni and 12 of 44 of Ir, against 4% of all others.", "At Eu1, Eu2, Ni1, Ni2 and Ni3, a coarser mesh of k-points may change the gradient by up to a quarter, or by 0.04 × 10²¹ V/m² where it is small."]}, "run_times": {"this_property": ["Our DFT code, r²SCAN single point with electric field gradients, 2 runs (14 atoms, spin-polarised): 54 s (400 k-points) and 1.9 min (1,323 k-points) on 16 vCPUs (AMD EPYC).", "Our DFT code, r²SCAN single point (14 atoms, 400 k-points, spin-polarised): 53 s on 16 vCPUs (AMD EPYC).", "Together these used 59 vCPU-minutes."]}}